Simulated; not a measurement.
{"series": "Ions by the loss of iPr from Al(iPr)ₙ, in the gas", "what_changes": "the number of iPr ligands, n", "about": "These values are gathered from the members' own records, and the series may have further members that aren't given here. A pair of members is compared in the methods that have both. The methods disagree on it if two put it in opposite orders, each by more than any stated margin, and it's otherwise too close to tell if one is within that margin. Signs are counted likewise. A percentage is null where the mean size is within the margin. Agreement between methods doesn't show that they're right.", "quantities": [{"quantity": "the threshold at 0 K of dissociative attachment, with the electron on what is lost, in eV", "methods_and_checks": ["A threshold is the least energy that an electron has to bring for the parts at rest, with no barrier or resonance calculated, and a negative one means that the step gives out energy. Single points in PySCF, in a triple-zeta basis with diffuse functions (quadruple zeta for CCSD(T)), on ωB97X-D3(BJ) structures, with a shared spin–orbit shift and, unless the value is vertical, zero-point energy. A member may never have been made. Each ion has the lowest form that any start reached. Other isomers weren't searched for, and may lie lower. Thresholds of attachment aren't checked against measurements."], "members": [{"member": "e⁻ + Al(iPr) → Al + iPr⁻", "ωB97M-V": 2.9, "PBE0-D3(BJ)": 2.82, "r²SCAN-D4": 2.68, "B2GP-PLYP-D3(BJ)": 2.87, "CCSD(T)": 2.82}, {"member": "e⁻ + Al(iPr)2 → Al(iPr) + iPr⁻", "ωB97M-V": 1.63, "PBE0-D3(BJ)": 1.91, "r²SCAN-D4": 1.95, "B2GP-PLYP-D3(BJ)": 1.79, "CCSD(T)": 1.68}, {"member": "e⁻ + Al(iPr)3 → Al(iPr)2 + iPr⁻", "ωB97M-V": 3.39, "PBE0-D3(BJ)": 3.23, "r²SCAN-D4": 3.1, "B2GP-PLYP-D3(BJ)": 3.31, "CCSD(T)": 3.28}], "agreement": {"margin": 0.05, "all methods": {"on_each_member's_sign": {"agree": 3, "disagree": 0}, "on_each_pair's_order": {"agree": 3, "disagree": 0}}, "PBE0-D3(BJ) against ωB97M-V": {"on_each_member's_sign": {"agree": 3, "disagree": 0}, "on_each_pair's_order": {"agree": 3, "disagree": 0}, "mean_difference": 0.0133, "mean_absolute_difference_as_percent_of_the_mean_size": 6.6, "mean_absolute_difference_in_changes_between_members_as_percent_of_their_mean_size": 25.0}, "r²SCAN-D4 against ωB97M-V": {"on_each_member's_sign": {"agree": 3, "disagree": 0}, "on_each_pair's_order": {"agree": 3, "disagree": 0}, "mean_difference": -0.0633, "mean_absolute_difference_as_percent_of_the_mean_size": 10.5, "mean_absolute_difference_in_changes_between_members_as_percent_of_their_mean_size": 34.7}, "B2GP-PLYP-D3(BJ) against ωB97M-V": {"on_each_member's_sign": {"agree": 3, "disagree": 0}, "on_each_pair's_order": {"agree": 3, "disagree": 0}, "mean_difference": 0.0167, "mean_absolute_difference_as_percent_of_the_mean_size": 3.4, "mean_absolute_difference_in_changes_between_members_as_percent_of_their_mean_size": 13.6}, "CCSD(T) against ωB97M-V": {"on_each_member's_sign": {"agree": 3, "disagree": 0}, "on_each_pair's_order": {"agree": 3, "disagree": 0}, "mean_difference": -0.0467, "mean_absolute_difference_as_percent_of_the_mean_size": 3.0, "mean_absolute_difference_in_changes_between_members_as_percent_of_their_mean_size": 9.1}}}, {"quantity": "the threshold at 0 K of dissociative ionisation, in eV", "methods_and_checks": ["A threshold is the least energy that an electron has to bring for the parts at rest, with no barrier or resonance calculated, and a negative one means that the step gives out energy. Single points in PySCF, in a triple-zeta basis with diffuse functions (quadruple zeta for CCSD(T)), on ωB97X-D3(BJ) structures, with a shared spin–orbit shift and, unless the value is vertical, zero-point energy. A member may never have been made. Each ion has the lowest form that any start reached. Other isomers weren't searched for, and may lie lower. The check that follows covers only the members that are marked as within it. On 16 measured thresholds of dissociative ionisation (of halomethanes, three hydrides and three carbonyls), ωB97M-V is off by a mean of 0.25 eV (2.1%), which passes the limit of 3% that was set beforehand, as do its trends."], "members": [{"member": "e⁻ + Al(iPr) → Al⁺ + iPr + 2 e⁻", "ωB97M-V": 8.27, "PBE0-D3(BJ)": 8.5, "r²SCAN-D4": 8.42, "B2GP-PLYP-D3(BJ)": 8.4, "CCSD(T)": 8.56}, {"member": "e⁻ + Al(iPr)2 → Al(iPr)⁺ + iPr + 2 e⁻", "ωB97M-V": 8.48, "PBE0-D3(BJ)": 8.55, "r²SCAN-D4": 8.52, "B2GP-PLYP-D3(BJ)": 8.57, "CCSD(T)": 8.77}, {"member": "e⁻ + Al(iPr)3 → Al(iPr)2⁺ + iPr + 2 e⁻", "ωB97M-V": 8.92, "PBE0-D3(BJ)": 8.79, "r²SCAN-D4": 8.72, "B2GP-PLYP-D3(BJ)": 8.85, "CCSD(T)": 9.03}], "agreement": {"margin": 0.05, "all methods": {"on_each_member's_sign": {"agree": 3, "disagree": 0}, "on_each_pair's_order": {"agree": 2, "disagree": 0, "too_close_to_tell": 1}}, "PBE0-D3(BJ) against ωB97M-V": {"on_each_member's_sign": {"agree": 3, "disagree": 0}, "on_each_pair's_order": {"agree": 2, "disagree": 0, "too_close_to_tell": 1}, "mean_difference": 0.0567, "mean_absolute_difference_as_percent_of_the_mean_size": 1.7, "mean_absolute_difference_in_changes_between_members_as_percent_of_their_mean_size": 55.4}, "r²SCAN-D4 against ωB97M-V": {"on_each_member's_sign": {"agree": 3, "disagree": 0}, "on_each_pair's_order": {"agree": 3, "disagree": 0}, "mean_difference": -0.00333, "mean_absolute_difference_as_percent_of_the_mean_size": 1.5, "mean_absolute_difference_in_changes_between_members_as_percent_of_their_mean_size": 53.8}, "B2GP-PLYP-D3(BJ) against ωB97M-V": {"on_each_member's_sign": {"agree": 3, "disagree": 0}, "on_each_pair's_order": {"agree": 3, "disagree": 0}, "mean_difference": 0.05, "mean_absolute_difference_as_percent_of_the_mean_size": 1.1, "mean_absolute_difference_in_changes_between_members_as_percent_of_their_mean_size": 30.8}, "CCSD(T) against ωB97M-V": {"on_each_member's_sign": {"agree": 3, "disagree": 0}, "on_each_pair's_order": {"agree": 3, "disagree": 0}, "mean_difference": 0.23, "mean_absolute_difference_as_percent_of_the_mean_size": 2.7, "mean_absolute_difference_in_changes_between_members_as_percent_of_their_mean_size": 27.7}}}, {"quantity": "the threshold at 0 K of dissociative attachment, with the electron on what remains, in eV", "methods_and_checks": ["A threshold is the least energy that an electron has to bring for the parts at rest, with no barrier or resonance calculated, and a negative one means that the step gives out energy. Single points in PySCF, in a triple-zeta basis with diffuse functions (quadruple zeta for CCSD(T)), on ωB97X-D3(BJ) structures, with a shared spin–orbit shift and, unless the value is vertical, zero-point energy. A member may never have been made. Each ion has the lowest form that any start reached. Other isomers weren't searched for, and may lie lower. Thresholds of attachment aren't checked against measurements."], "members": [{"member": "e⁻ + Al(iPr) → Al⁻ + iPr", "ωB97M-V": 2.29, "PBE0-D3(BJ)": 1.91, "r²SCAN-D4": 1.67, "B2GP-PLYP-D3(BJ)": 2.21, "CCSD(T)": 2.16}, {"member": "e⁻ + Al(iPr)3 → Al(iPr)2⁻ + iPr", "ωB97M-V": 1.99, "PBE0-D3(BJ)": 1.87, "r²SCAN-D4": 1.75, "B2GP-PLYP-D3(BJ)": 1.98, "CCSD(T)": 1.9}], "agreement": {"margin": 0.05, "all methods": {"on_each_member's_sign": {"agree": 2, "disagree": 0}, "on_each_pair's_order": {"agree": 0, "disagree": 1}}, "PBE0-D3(BJ) against ωB97M-V": {"on_each_member's_sign": {"agree": 2, "disagree": 0}, "on_each_pair's_order": {"agree": 0, "disagree": 0, "too_close_to_tell": 1}, "mean_difference": -0.25, "mean_absolute_difference_as_percent_of_the_mean_size": 11.7, "mean_absolute_difference_in_changes_between_members_as_percent_of_their_mean_size": 86.7}, "r²SCAN-D4 against ωB97M-V": {"on_each_member's_sign": {"agree": 2, "disagree": 0}, "on_each_pair's_order": {"agree": 0, "disagree": 1}, "mean_difference": -0.43, "mean_absolute_difference_as_percent_of_the_mean_size": 20.1, "mean_absolute_difference_in_changes_between_members_as_percent_of_their_mean_size": 126.7}, "B2GP-PLYP-D3(BJ) against ωB97M-V": {"on_each_member's_sign": {"agree": 2, "disagree": 0}, "on_each_pair's_order": {"agree": 1, "disagree": 0}, "mean_difference": -0.045, "mean_absolute_difference_as_percent_of_the_mean_size": 2.1, "mean_absolute_difference_in_changes_between_members_as_percent_of_their_mean_size": 23.3}, "CCSD(T) against ωB97M-V": {"on_each_member's_sign": {"agree": 2, "disagree": 0}, "on_each_pair's_order": {"agree": 1, "disagree": 0}, "mean_difference": -0.11, "mean_absolute_difference_as_percent_of_the_mean_size": 5.1, "mean_absolute_difference_in_changes_between_members_as_percent_of_their_mean_size": 13.3}}}]}